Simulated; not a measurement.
{"formula": "SrY3Ru", "space_group": "P6_3/mmc", "property": "a calculation that gave no result", "of": {"calculation": "magnetocrystalline anisotropy", "settings": {"functional": "r2SCAN", "self-consistent": false}}, "method": {"name": "magnetocrystalline anisotropy, for the crystal as relaxed in r²SCAN", "program": "dft"}, "caution": "The crystal's structure or ground state is in some doubt; see the notes after the results.", "structure": {"cell": {"a": 7.774, "c": 6.267}, "sites": [["Sr", "2c", "1/3", "2/3", 0.25], ["Y", "6h", 0.8339, 0.6678, 0.25], ["Ru", "2a", 0, 0, 0]], "relaxed_in": "r²SCAN", "starting_structure": "a calculated one from the Open Quantum Materials Database"}, "ground_state": {"method": "r²SCAN", "program": "dft", "energy_above_hull_meV_per_atom": 42, "magnetic_order": "ferromagnetic", "kind_of_order_is_decided_in_this_method": false}, "notes_on_the_results": {"notes": ["The anisotropy is not settled, since the spins' response to spin–orbit coupling could not be solved.", "The remaining notes are on the crystal's structure and ground state.", "The magnetic order is undecided, since a rougher run with opposed spins, which are slight within the atomic spheres, ended near or below parallel spins and wasn't followed up. DFT often gives a metal weak moments that the real one lacks, so this one's may not be real."]}, "run_times": {"this_calculation": ["r²SCAN single point with force-theorem magnetic anisotropy, stopped by an error (10 atoms, 150 k-points, spin-polarised): 30 s on 16 vCPUs (AMD EPYC)."]}}